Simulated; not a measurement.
{"formula": "LiIn", "space_group": "Fd-3m", "property": "the elastic constants, and the bulk, shear and Young's moduli", "method": {"name": "small strains, starting from the crystal as relaxed in AM05", "program": "VASP 6.6.1", "run_in": "AM05", "as_run": ["VASP strained the relaxed crystal, in AM05."], "in_general": "The cell is strained slightly along each independent direction, its atoms are relaxed, and the elastic constants are read from the stresses, in the ground state's own method and magnetic order. The moduli are Hill's means for a dense polycrystal at 0 K. They say how a perfect crystal gives at first, and nothing of when it yields or breaks. Our DFT code, VASP or ABINIT gives the forces and stresses, and our own scripts fit the constants to them. Outside our DFT code they also relax the atoms, and they correct VASP's stress for its cutoff."}, "notes": ["VASP strained the relaxed crystal, in AM05."], "caution": "Some of these results are doubtful; see the notes after them.", "values": {"bulk_modulus_in_GPa": 37, "shear_modulus_in_GPa": 14, "Young's_modulus_in_GPa": 36}, "structure": {"origin_choice": 2, "cell": {"a": 6.792}, "sites": [["Li", "8a", 0.125, 0.125, 0.125], ["In", "8b", 0.375, 0.375, 0.375]], "relaxed_in": "AM05", "starting_structure": "a measured one from the Crystallography Open Database"}, "notes_on_the_results": {"notes": ["Elastic constants in GPa (atoms relaxed under strains of about 2%): C₁₁ = 41.3, C₁₂ = 34.7, C₄₄ = 31.3.", "A polycrystal, by Hill's mean: bulk modulus 36.9 GPa, shear modulus 13.6 GPa, Young's modulus 36.3 GPa, Poisson's ratio 0.34. The crystal is so anisotropic that the mean is only a rough guide, since Reuss's and Voigt's bounds put the shear modulus between 7.1 and 20.1 GPa."]}, "run_times": {"this_calculation": ["The learned potential PET-OMat, finite-difference Hessian to precondition DFT's relaxation, 2 runs (4 atoms): 9 s each on 4 vCPUs (AMD EPYC).", "VASP, AM05 relaxation in a fixed cell for the elastic constants, 2 runs (4 atoms, 15×15×15 k-mesh, 3 steps): 2.5 to 3.4 min each on 16 vCPUs.", "Together these used 95 vCPU-minutes."]}}